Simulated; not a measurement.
{"formula": "La2Mn2O3Se2", "space_group": "I4/mmm", "property": "dielectric response", "method": {"name": "r²SCAN finite displacements for the vibrations and the Born charges, by forces and Berry phases, and PBEsol+U (U = 3.9 eV on Mn) perturbation theory for the electronic permittivity, at 0 K, in its magnetic order", "program": "dft", "known_error": "In our tests on magnetic insulators, nearly all with a U, PBEsol's electronic permittivity on its own structures was typically 17% above the measured one (17 crystals, whose mean errors ran from 5 to 40%), and in CrN, where it stood in as it does here, both permittivities were about 35% above those of one measured film."}, "notes": ["The indices and the reflectance, at normal incidence, hold well below the gap and above the vibrations, and the polarisability is by Clausius and Mossotti's relation. A single permittivity is a mean over directions, and the single index and the reflectance follow from the mean electronic permittivity. The principal indices are listed lowest first, and the birefringence is their spread.", "Tensors have x along a and y in the plane of a and b, and a Born tensor is that of the atom at its site's listed position, with a row for each direction of the field. An element's sites are numbered in the structure's order.", "The listed frequencies are harmonic, at Γ and transverse, with each degenerate set given once. Stability away from Γ wasn't calculated.", "The remaining notes are on the crystal's structure and ground state.", "r²SCAN can choose the wrong magnetic order, or give one to a crystal that really has none."], "caution": "Some of these results are doubtful; see the notes after them.", "structure": {"cell": {"a": 4.11, "c": 19.157}, "sites": [["La", "4e", 0, 0, 0.1867], ["Mn", "4c", 0, 0.5, 0], ["O", "2a", 0, 0, 0], ["O", "4d", 0, 0.5, 0.25], ["Se", "4e", 0, 0, 0.4011]], "relaxed_in": "r²SCAN", "starting_structure": "a calculated one from the Materials Project"}, "values": {"static_permittivity": 27.4, "electronic_permittivity": 6.86, "ionic_permittivity": 20.6, "refractive_index": 2.62, "principal_refractive_indices": [2.551, 2.652, 2.652], "birefringence": 0.101, "reflectance_below_the_gap": 0.2, "electronic_polarisability_Å3_per_formula_unit": 25.5, "static_permittivity_tensor": [[26.0, 0, 0], [0, 26.0, 0], [0, 0, 30.3]], "electronic_permittivity_tensor": [[7.03, 0, 0], [0, 7.03, 0], [0, 0, 6.51]], "born_charges_e": [{"site": "La", "mean": 4.52, "tensor": [[4.5, 0, 0], [0, 4.5, 0], [0, 0, 4.55]]}, {"site": "Mn", "mean": 2.62, "tensor": [[3.01, 0, 0], [0, 3.01, 0], [0, 0, 1.83]]}, {"site": "O1", "mean": -2.8, "tensor": [[-3.5, 0, 0], [0, -3.5, 0], [0, 0, -1.4]]}, {"site": "O2", "mean": -3.2, "tensor": [[-3.13, 0, 0], [0, -3.13, 0], [0, 0, -3.36]]}, {"site": "Se", "mean": -2.53, "tensor": [[-2.64, 0, 0], [0, -2.64, 0], [0, 0, -2.32]]}], "infrared_active_frequencies_cm-1": [60, 63, 113, 155, 175, 229, 294, 442, 456], "permittivity_that_each_adds": [5.2, 0.04, 8.24, 1.37, 0.17, 0.77, 3.35, 0.84, 0.58], "other_optical_frequencies_cm-1": [66, 102, 124, 160, 196, 306, 420], "highest_polar_longitudinal_frequency_cm-1": 525}, "ground_state": {"method": "r²SCAN", "program": "dft", "energy_above_hull_meV_per_atom": 0, "magnetic_order": "antiferromagnetic"}, "notes_on_the_results": {"notes": ["Perturbation theory here doesn't take r²SCAN with spin, so the electronic permittivity is PBEsol+U's, on the same structure. HSE06 gave no electronic permittivity. The response to a field didn't converge with the k-points of our usual mesh, and no finer one was run. So PBEsol stood in for HSE06, with a U of 3.9 eV on Mn. In our tests PBEsol+U's value was 8 to 34% above HSE06's in seven magnets, and 81% in one with a narrow gap, so it doesn't compare well with another crystal's in HSE06.", "Of the 20.6 that the ions add to the mean permittivity, 8.24 comes from the vibration at 113 cm⁻¹ (kinetic energy 63% Se and 31% Mn), 5.20 from that at 60 cm⁻¹ (43% La, 21% Se, 21% O and 14% Mn) and 3.35 from that at 294 cm⁻¹ (91% O). The polar vibrations' mean frequency, weighted by what each adds and taken over inverse squares, is 96 cm⁻¹.", "The lowest optical vibration's kinetic energy is 43% La, 21% Se, 21% O and 14% Mn, and the highest one's 89% O.", "With so narrow a gap the electronic permittivity can be far off.", "The structure's symmetry forbids piezoelectricity.", "For comparison, the crystal was relaxed again and calculated wholly in PBEsol, with a U of 3.9 eV on Mn. Its volume there is 1.7% smaller. That gives a mean electronic permittivity of 6.91 and no firm static one, with the lowest vibration at 31 cm⁻¹. That relaxation, and any run in PBEsol with phonons or Berry phases, count in this record's times, but not in its values.", "A separate calculation in HSE06, on the structure that is given, and free to go on to a finer k-mesh, gave a mean electronic permittivity of 5.88.", "The remaining notes are on the crystal's structure and ground state.", "Without a U, the gap in r²SCAN of a compound with moments on an open d shell can be several times too narrow."]}, "run_times": {"this_property": ["r²SCAN finite-difference Γ-point phonons with their ground state (18 atoms, 50 k-points, spin-polarised): 2.7 min on 16 vCPUs (AMD EPYC).", "r²SCAN single point with Berry-phase polarisation (18 atoms, 98 k-points, spin-polarised): 3.7 min on 4 vCPUs (AMD EPYC).", "r²SCAN single point with Berry-phase polarisation, 12 runs (18 atoms, 98 k-points, spin-polarised): 68 s to 3.6 min each on 16 vCPUs, summing to 27 min.", "HSE06 single point (18 atoms, 25 k-points, spin-polarised): 1.7 min on 16 vCPUs (AMD EPYC).", "HSE06 DFPT permittivity and Born charges with their ground state (18 atoms, 25 k-points, spin-polarised): 20 min on 32 vCPUs (Intel Xeon).", "PBEsol+U single point, 3 runs (18 atoms, spin-polarised): from 16 s (32 k-points) to 35 s (128 k-points) on 4 vCPUs (AMD EPYC), summing to 85 s.", "PBEsol+U single point with band energies, 2 runs (18 atoms, 128 k-points, bands at 43 k-points, spin-polarised): 15 to 19 s each on 16 vCPUs (AMD EPYC).", "PBEsol+U single point with band energies, 4 runs (18 atoms, 128 k-points, spin-polarised): from 36 s (bands at 10 k-points) to 53 s (bands at 13 k-points) on 4 vCPUs, summing to 3.0 min.", "PBEsol+U DFPT permittivity and Born charges with their ground state, 2 runs (18 atoms, spin-polarised): 1.9 min (25 k-points) and 3.2 min (50 k-points, 6×6×6 k-mesh for the field's response in a reduced basis) on 16 vCPUs.", "PBEsol+U relaxation (18 atoms, 32 k-points, spin-polarised, 6 steps): 91 s on 4 vCPUs (Intel Xeon).", "PBEsol+U DFPT Γ-point phonons, permittivity and Born charges with their ground state (18 atoms, 50 k-points, 6×6×6 k-mesh for the field's response in a reduced basis, spin-polarised): 14 min on 16 vCPUs (AMD EPYC).", "PBEsol+U DFPT Γ-point phonons with their ground state (18 atoms, 256 k-points, spin-polarised): 69 min on 16 vCPUs (AMD EPYC).", "Together these used 43 vCPU-hours."]}}